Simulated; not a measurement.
{"formula": "LaMn4Se8", "space_group": "R-3m", "property": "electric field gradients and quadrupole couplings", "method": {"name": "r²SCAN+rVV10", "program": "dft", "known_error": "In our tests on 74 crystals, none a known magnet or with a U, 83 quadrupole couplings lay typically 10% from the measured ones, but small ones can be far off, and in four salts with nearly degenerate d orbitals Fe's Mössbauer splittings were mostly 1.6 to 3 times too large."}, "notes": ["The gradients are for atoms at rest. Vzz is the tensor's principal value of largest size. A coupling is the size of eQVzz/h, for the isotope's tabulated quadrupole moment Q (Stone, IAEA, INDC(NDS)-0833, 2021). A site's number counts its element's sites in the structure's order.", "The gradients are those of the magnetic state, whose order, uneven filling of the orbitals or slight distortion can give a site a gradient or an asymmetry that the structure's symmetry forbids. Where it makes a site's atoms differ, the largest is given. An NQR line leaves out the hyperfine field of that order, which would split it.", "The remaining notes are on the crystal's structure and ground state.", "Without a U, r²SCAN+rVV10 can turn an insulating sulfide or selenide with moments into a metal, as r²SCAN did GaV₄S₈ in our tests, though most such metals had no gap in HSE06 either.", "r²SCAN+rVV10 can give a metal moments that are too large, or that the real one lacks, and can choose the wrong order."], "caution": "Some of these results are doubtful; see the notes after them.", "values": {"sites": {"La": {"Vzz_1e21_V_per_m2": -12.2, "asymmetry": 0.0, "isotope": "139La", "quadrupole_coupling_size_MHz": 60.8, "highest_NQR_line_MHz": 13.0}, "Mn1": {"Vzz_1e21_V_per_m2": -0.17, "asymmetry": 0.0, "Vzz_axis": "along c", "isotope": "55Mn", "quadrupole_coupling_size_MHz": 1.39, "highest_NQR_line_MHz": 0.416}, "Mn2": {"Vzz_1e21_V_per_m2": 0.74, "asymmetry": 0.49, "Vzz_axis": "at 78° to its shortest bond (to Se)", "isotope": "55Mn", "quadrupole_coupling_size_MHz": 5.89, "highest_NQR_line_MHz": 1.69}, "Se1": {"Vzz_1e21_V_per_m2": -3.88, "asymmetry": 0.0}, "Se2": {"Vzz_1e21_V_per_m2": -12.1, "asymmetry": 0.09}}}, "structure": {"cell": {"a": 7.375, "c": 21.023}, "sites": [["La", "3a", 0, 0, 0], ["Mn", "3b", 0, 0, 0.5], ["Mn", "9d", 0.5, 0, 0.5], ["Se", "6c", 0, 0, 0.2319], ["Se", "18h", 0.1662, 0.8338, 0.0984]], "relaxed_in": "r²SCAN+rVV10", "starting_structure": "a calculated one from the Alexandria database"}, "ground_state": {"method": "r²SCAN+rVV10", "program": "dft", "energy_above_hull_meV_per_atom": 110, "magnetic_order": "ferromagnetic", "kind_of_order_is_decided_in_this_method": false}, "notes_on_the_results": {"notes": ["By Löwdin's projections, Mn1's d orbitals hold 5.37 electrons, and dxy + dx²−y² − (dxz + dyz)/2 − dz² is +0.01, with z along the axis of Vzz; Mn2's d orbitals hold 5.37 electrons, and dxy + dx²−y² − (dxz + dyz)/2 − dz² is −0.01, with z along the axis of Vzz. These counts move charge from anions to cations, so they compare only between sites with like neighbours, and to about 0.03 electron. A positive imbalance makes Vzz more positive, but uneven p orbitals, which aren't counted, often outweigh it.", "At La, Se1 and Se2, a coarser mesh of k-points may change the gradient by up to a quarter, or by 0.04 × 10²¹ V/m² where it is small.", "The remaining notes are on the crystal's structure and ground state.", "The magnetic order is undecided, since the lowest states are too close to rank with confidence.", "The Mn ions lie on a symmetry axis and, by a rough count from the net moment, may have their d level partly filled, and no run started from a Jahn–Teller distortion that alternates from ion to ion. So r²SCAN+rVV10 could have missed a gap that needs such a distortion, or an order of the orbitals or charges."]}, "run_times": {"this_property": ["r²SCAN+rVV10 single point with electric field gradients, 2 runs (13 atoms, spin-polarised): 50 s (320 k-points) and 78 s (675 k-points) on 16 vCPUs (AMD EPYC).", "r²SCAN+rVV10 single point (13 atoms, 400 k-points, spin-polarised): 65 s on 16 vCPUs (AMD EPYC).", "Together these used 51 vCPU-minutes."]}}